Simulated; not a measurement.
{"formula": "C8H6Br4", "space_group": "P2_1/c", "property": "Bader charges", "method": {"name": "r²SCAN+rVV10, with Bader's analysis of the density", "program": "our DFT code", "known_error": "In our tests on over 100 crystals, our DFT code's and VASP's mean charges of an element differed by 0.01 e in the median, and by about 0.3 e at most, in perchlorates, where our DFT code's match a calculation with all the electrons."}, "notes": ["Sites are numbered by element in the order of the structure's list, and are given only where an element's atoms differ by 0.05 e or more.", "A Bader charge is not an oxidation state: in a salt it's usually smaller, and in an alloy it also counts how the atoms share the space.", "Our own script averages the atoms' charges, and gives any maximum of the density on a bond between two like atoms of a non-metal or metalloid to those atoms.", "The remaining notes are on the crystal's structure and ground state.", "In a crystal of molecules, the gap in r²SCAN+rVV10 was typically 35 to 45% narrower than by G₀W₀ in our tests."], "values": {"mean_charges_e": {"C": -0.01, "H": 0.1, "Br": -0.11}, "charges_of_unlike_sites_e": {"C1": 0.05, "C2": -0.11, "C3": -0.02, "C4": 0.02, "Br1": -0.16, "Br2": -0.07}, "mean_basin_volumes_Å3": {"C": 9.8, "H": 6.1, "Br": 34.6}}, "structure": {"cell": {"a": 6.559, "b": 8.759, "c": 9.07, "beta": 103.64}, "sites": [["C", "4e", 0.0716, 0.1103, 0.115], ["C", "4e", 0.1352, 0.61, 0.4714], ["C", "4e", 0.1529, 0.2223, 0.2369], ["C", "4e", 0.2061, 0.5024, 0.5834], ["H", "4e", 0.0381, 0.2555, 0.2999], ["H", "4e", 0.298, 0.185, 0.313], ["H", "4e", 0.3678, 0.5049, 0.6479], ["Br", "4e", 0.2258, 0.0829, 0.6482], ["Br", "4e", 0.332, 0.7447, 0.9344]], "relaxed_in": "r²SCAN+rVV10", "starting_structure": "a measured one from the Crystallography Open Database"}, "ground_state": {"method": "r²SCAN+rVV10", "program": "our DFT code", "energy_above_hull_meV_per_atom": 140, "magnetic_order": "none"}, "run_times": {"this_property": ["Our DFT code, r²SCAN+rVV10 single point with Bader charges (36 atoms, 72 k-points): 26 s on 16 vCPUs (Intel Xeon)."]}}